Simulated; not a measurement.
{"formula": "RbSnSbSe3", "space_group": "P2_1/m", "property": "Bader charges", "method": {"name": "r²SCAN+rVV10, with Bader's analysis of the density", "program": "our DFT code", "known_error": "In our tests on over 100 crystals, our DFT code's and VASP's mean charges of an element differed by 0.01 e in the median, and by about 0.3 e at most, in perchlorates, where our DFT code's match a calculation with all the electrons."}, "notes": ["A Bader charge is not an oxidation state: in a salt it's usually smaller, and in an alloy it also counts how the atoms share the space.", "Our own script averages the atoms' charges, and gives any maximum of the density on a bond between two like atoms of a non-metal or metalloid to those atoms.", "The values leave out spin–orbit coupling.", "The remaining notes are on the crystal's structure and ground state.", "Without spin–orbit coupling, a narrow gap in r²SCAN+rVV10 of a compound of Sb, Te, Hg or Tl can be too wide as well as too narrow."], "values": {"mean_charges_e": {"Rb": 0.81, "Sn": 0.71, "Sb": 1.07, "Se": -0.86}, "mean_basin_volumes_Å3": {"Rb": 29.3, "Sn": 25.1, "Sb": 21.9, "Se": 36.9}}, "structure": {"cell": {"a": 8.758, "b": 4.136, "c": 11.344, "beta": 110}, "sites": [["Rb", "2e", 0.2211, 0.25, 0.2623], ["Sn", "2e", 0.1434, 0.25, 0.5553], ["Sb", "2e", 0.629, 0.25, 0.1502], ["Se", "2e", 0.1248, 0.25, 0.7855], ["Se", "2e", 0.616, 0.25, 0.9073], ["Se", "2e", 0.6416, 0.25, 0.4217]], "relaxed_in": "r²SCAN+rVV10", "starting_structure": "a calculated one from the Alexandria database"}, "ground_state": {"method": "r²SCAN+rVV10", "program": "our DFT code", "energy_above_hull_meV_per_atom": 49, "magnetic_order": "none"}, "notes_on_the_results": {"notes": ["The basins leave out 3% of the cell, where the density is under 0.001 electrons per bohr³."]}, "run_times": {"this_property": ["Our DFT code, r²SCAN+rVV10 single point with Bader charges (12 atoms, 120 k-points): 25 s on 16 vCPUs (Intel Xeon)."]}}